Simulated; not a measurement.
{"series": "A molecule breaks one of a surface atom's bonds (the etchant: HCl; the proton's relay: none; the surface: Ge(111), with one H on each top Ge atom; the site: 1; the atom's end groups at first: Cl; the kind of bond: one to the solid; the earlier steps' gas: HCl)", "what_changes": "the number of earlier steps on that atom", "about": "These values are gathered from the members' own records, and the series may have further members that aren't given here. A pair of members is compared in the methods that have both. The methods disagree on it if two put it in opposite orders, each by more than any stated margin, and it's otherwise too close to tell if one is within that margin. Signs are counted likewise. A percentage is null where the mean size is within the margin. Agreement between methods doesn't show that they're right.", "quantities": [{"quantity": "the barrier from the lowest earlier minimum on the surface to the saddle, in eV", "methods_and_checks": ["Plane-wave PAW DFT on slabs in VASP 6.6.1, with no zero-point terms. A learned potential proposed the structures, r²SCAN+rVV10 converged them, and any other method is a single point on those. Where 17 saddles from the same search were set against experiments, mostly for small molecules on silicon and metals, r²SCAN+rVV10's energy from the gas was off by 0.38 eV on average (70% of their mean size), and too low in 16. Against seven measured activation energies of eliminations from silanes, halodisilanes and germanes in the gas, r²SCAN+rVV10 with zero-point terms was off by 0.18 eV on average (8%), and missed our mark on the changes between like reactions (0.28 eV off, or about 100% of their mean size). On those molecules ωB97M-V (7%) and CCSD(T) (5%) met our marks. The highest step of one atom's removal didn't predict the measured activation energies of eight whole etches of Si and SiO₂, and missed our mark. Three of those, all by halogens or their atoms, had a stage for which no path to a stable product was found, and the other five were off by 0.8 eV on average (about 80%). These checks, and any counts of repeated searches, are from calculations in our DFT code, another code. The quickest 26 of 28 steps that were searched afresh in both codes had the same sort of outcome, though in one a search found only a part of the path. Their r²SCAN+rVV10 barriers and other energies differed by a mean 0.018 eV (under 2%), and by at most 0.05 eV but for two reaction energies (0.13 and 0.28 eV), whose searches probably found different products. The other 2 weren't compared. RPBE has no dispersion term, so can put a state that dispersion binds, as it does a large adsorbed molecule, far too high. The methods' agreement is therefore also counted without it. A value “on a cluster” is a hybrid's on the slab, corrected to the named method on a cluster that is cut from it, and so isn't independent of that hybrid's."], "members": [{"member": "0, (*Ge)₃GeCl, bond to *Ge (a back bond)", "r²SCAN+rVV10": 2.04, "HSE06-D3(BJ)": 2.19, "rev-vdW-DF2": 1.91, "RPBE": 2.33, "ωB97M-V on a cluster": 2.29}, {"member": "1, (*Ge)₂GeCl₂, bond to *Ge (a back bond)", "r²SCAN+rVV10": 1.75, "HSE06-D3(BJ)": 1.96, "rev-vdW-DF2": 1.6, "RPBE": 1.91, "ωB97M-V on a cluster": 2.22}], "agreement": {"margin": 0.03, "all methods but RPBE and ωB97M-V on a cluster": {"on_each_member's_sign": {"agree": 2, "disagree": 0}, "on_each_pair's_order": {"agree": 1, "disagree": 0}}, "all methods": {"on_each_member's_sign": {"agree": 2, "disagree": 0}, "on_each_pair's_order": {"agree": 1, "disagree": 0}}, "HSE06-D3(BJ) against r²SCAN+rVV10": {"on_each_member's_sign": {"agree": 2, "disagree": 0}, "on_each_pair's_order": {"agree": 1, "disagree": 0}, "mean_difference": 0.18, "mean_absolute_difference_as_percent_of_the_mean_size": 9.5, "mean_absolute_difference_in_changes_between_members_as_percent_of_their_mean_size": 20.7}, "rev-vdW-DF2 against r²SCAN+rVV10": {"on_each_member's_sign": {"agree": 2, "disagree": 0}, "on_each_pair's_order": {"agree": 1, "disagree": 0}, "mean_difference": -0.14, "mean_absolute_difference_as_percent_of_the_mean_size": 7.4, "mean_absolute_difference_in_changes_between_members_as_percent_of_their_mean_size": 6.9}, "RPBE against r²SCAN+rVV10": {"on_each_member's_sign": {"agree": 2, "disagree": 0}, "on_each_pair's_order": {"agree": 1, "disagree": 0}, "mean_difference": 0.225, "mean_absolute_difference_as_percent_of_the_mean_size": 11.9, "mean_absolute_difference_in_changes_between_members_as_percent_of_their_mean_size": 44.8}, "ωB97M-V on a cluster against r²SCAN+rVV10": {"on_each_member's_sign": {"agree": 2, "disagree": 0}, "on_each_pair's_order": {"agree": 1, "disagree": 0}, "mean_difference": 0.36, "mean_absolute_difference_as_percent_of_the_mean_size": 19.0, "mean_absolute_difference_in_changes_between_members_as_percent_of_their_mean_size": 75.9}}}, {"quantity": "the largest rise on the whole way from the reactants to the products, any desorption included, in eV", "methods_and_checks": ["Plane-wave PAW DFT on slabs in VASP 6.6.1, with no zero-point terms. A learned potential proposed the structures, r²SCAN+rVV10 converged them, and any other method is a single point on those. Where 17 saddles from the same search were set against experiments, mostly for small molecules on silicon and metals, r²SCAN+rVV10's energy from the gas was off by 0.38 eV on average (70% of their mean size), and too low in 16. Against seven measured activation energies of eliminations from silanes, halodisilanes and germanes in the gas, r²SCAN+rVV10 with zero-point terms was off by 0.18 eV on average (8%), and missed our mark on the changes between like reactions (0.28 eV off, or about 100% of their mean size). On those molecules ωB97M-V (7%) and CCSD(T) (5%) met our marks. The highest step of one atom's removal didn't predict the measured activation energies of eight whole etches of Si and SiO₂, and missed our mark. Three of those, all by halogens or their atoms, had a stage for which no path to a stable product was found, and the other five were off by 0.8 eV on average (about 80%). These checks, and any counts of repeated searches, are from calculations in our DFT code, another code. The quickest 26 of 28 steps that were searched afresh in both codes had the same sort of outcome, though in one a search found only a part of the path. Their r²SCAN+rVV10 barriers and other energies differed by a mean 0.018 eV (under 2%), and by at most 0.05 eV but for two reaction energies (0.13 and 0.28 eV), whose searches probably found different products. The other 2 weren't compared. RPBE has no dispersion term, so can put a state that dispersion binds, as it does a large adsorbed molecule, far too high. The methods' agreement is therefore also counted without it. A value “on a cluster” is a hybrid's on the slab, corrected to the named method on a cluster that is cut from it, and so isn't independent of that hybrid's."], "members": [{"member": "0, (*Ge)₃GeCl, bond to *Ge (a back bond)", "r²SCAN+rVV10": 2.04, "HSE06-D3(BJ)": 2.19, "rev-vdW-DF2": 1.91, "RPBE": 2.33, "ωB97M-V on a cluster": 2.29}, {"member": "1, (*Ge)₂GeCl₂, bond to *Ge (a back bond)", "r²SCAN+rVV10": 1.75, "HSE06-D3(BJ)": 1.96, "rev-vdW-DF2": 1.6, "RPBE": 1.91, "ωB97M-V on a cluster": 2.22}], "agreement": {"margin": 0.03, "all methods but RPBE and ωB97M-V on a cluster": {"on_each_member's_sign": {"agree": 2, "disagree": 0}, "on_each_pair's_order": {"agree": 1, "disagree": 0}}, "all methods": {"on_each_member's_sign": {"agree": 2, "disagree": 0}, "on_each_pair's_order": {"agree": 1, "disagree": 0}}, "HSE06-D3(BJ) against r²SCAN+rVV10": {"on_each_member's_sign": {"agree": 2, "disagree": 0}, "on_each_pair's_order": {"agree": 1, "disagree": 0}, "mean_difference": 0.18, "mean_absolute_difference_as_percent_of_the_mean_size": 9.5, "mean_absolute_difference_in_changes_between_members_as_percent_of_their_mean_size": 20.7}, "rev-vdW-DF2 against r²SCAN+rVV10": {"on_each_member's_sign": {"agree": 2, "disagree": 0}, "on_each_pair's_order": {"agree": 1, "disagree": 0}, "mean_difference": -0.14, "mean_absolute_difference_as_percent_of_the_mean_size": 7.4, "mean_absolute_difference_in_changes_between_members_as_percent_of_their_mean_size": 6.9}, "RPBE against r²SCAN+rVV10": {"on_each_member's_sign": {"agree": 2, "disagree": 0}, "on_each_pair's_order": {"agree": 1, "disagree": 0}, "mean_difference": 0.225, "mean_absolute_difference_as_percent_of_the_mean_size": 11.9, "mean_absolute_difference_in_changes_between_members_as_percent_of_their_mean_size": 44.8}, "ωB97M-V on a cluster against r²SCAN+rVV10": {"on_each_member's_sign": {"agree": 2, "disagree": 0}, "on_each_pair's_order": {"agree": 1, "disagree": 0}, "mean_difference": 0.36, "mean_absolute_difference_as_percent_of_the_mean_size": 19.0, "mean_absolute_difference_in_changes_between_members_as_percent_of_their_mean_size": 75.9}}}, {"quantity": "the saddle's energy from the gas, in eV", "methods_and_checks": ["Plane-wave PAW DFT on slabs in VASP 6.6.1, with no zero-point terms. A learned potential proposed the structures, r²SCAN+rVV10 converged them, and any other method is a single point on those. Where 17 saddles from the same search were set against experiments, mostly for small molecules on silicon and metals, r²SCAN+rVV10's energy from the gas was off by 0.38 eV on average (70% of their mean size), and too low in 16. Against seven measured activation energies of eliminations from silanes, halodisilanes and germanes in the gas, r²SCAN+rVV10 with zero-point terms was off by 0.18 eV on average (8%), and missed our mark on the changes between like reactions (0.28 eV off, or about 100% of their mean size). On those molecules ωB97M-V (7%) and CCSD(T) (5%) met our marks. The highest step of one atom's removal didn't predict the measured activation energies of eight whole etches of Si and SiO₂, and missed our mark. Three of those, all by halogens or their atoms, had a stage for which no path to a stable product was found, and the other five were off by 0.8 eV on average (about 80%). These checks, and any counts of repeated searches, are from calculations in our DFT code, another code. The quickest 26 of 28 steps that were searched afresh in both codes had the same sort of outcome, though in one a search found only a part of the path. Their r²SCAN+rVV10 barriers and other energies differed by a mean 0.018 eV (under 2%), and by at most 0.05 eV but for two reaction energies (0.13 and 0.28 eV), whose searches probably found different products. The other 2 weren't compared. RPBE has no dispersion term, so can put a state that dispersion binds, as it does a large adsorbed molecule, far too high. The methods' agreement is therefore also counted without it. A value “on a cluster” is a hybrid's on the slab, corrected to the named method on a cluster that is cut from it, and so isn't independent of that hybrid's."], "members": [{"member": "0, (*Ge)₃GeCl, bond to *Ge (a back bond)", "r²SCAN+rVV10": 1.81, "HSE06-D3(BJ)": 1.92, "rev-vdW-DF2": 1.67, "RPBE": 2.31, "ωB97M-V on a cluster": 2.06}, {"member": "1, (*Ge)₂GeCl₂, bond to *Ge (a back bond)", "r²SCAN+rVV10": 1.49, "HSE06-D3(BJ)": 1.67, "rev-vdW-DF2": 1.34, "RPBE": 1.9, "ωB97M-V on a cluster": 1.97}], "agreement": {"margin": 0.03, "all methods but RPBE and ωB97M-V on a cluster": {"on_each_member's_sign": {"agree": 2, "disagree": 0}, "on_each_pair's_order": {"agree": 1, "disagree": 0}}, "all methods": {"on_each_member's_sign": {"agree": 2, "disagree": 0}, "on_each_pair's_order": {"agree": 1, "disagree": 0}}, "HSE06-D3(BJ) against r²SCAN+rVV10": {"on_each_member's_sign": {"agree": 2, "disagree": 0}, "on_each_pair's_order": {"agree": 1, "disagree": 0}, "mean_difference": 0.145, "mean_absolute_difference_as_percent_of_the_mean_size": 8.8, "mean_absolute_difference_in_changes_between_members_as_percent_of_their_mean_size": 21.9}, "rev-vdW-DF2 against r²SCAN+rVV10": {"on_each_member's_sign": {"agree": 2, "disagree": 0}, "on_each_pair's_order": {"agree": 1, "disagree": 0}, "mean_difference": -0.145, "mean_absolute_difference_as_percent_of_the_mean_size": 8.8, "mean_absolute_difference_in_changes_between_members_as_percent_of_their_mean_size": 3.1}, "RPBE against r²SCAN+rVV10": {"on_each_member's_sign": {"agree": 2, "disagree": 0}, "on_each_pair's_order": {"agree": 1, "disagree": 0}, "mean_difference": 0.455, "mean_absolute_difference_as_percent_of_the_mean_size": 27.6, "mean_absolute_difference_in_changes_between_members_as_percent_of_their_mean_size": 28.1}, "ωB97M-V on a cluster against r²SCAN+rVV10": {"on_each_member's_sign": {"agree": 2, "disagree": 0}, "on_each_pair's_order": {"agree": 1, "disagree": 0}, "mean_difference": 0.365, "mean_absolute_difference_as_percent_of_the_mean_size": 22.1, "mean_absolute_difference_in_changes_between_members_as_percent_of_their_mean_size": 71.9}}}, {"quantity": "the adsorption energy, in eV", "methods_and_checks": ["Plane-wave PAW DFT on slabs in VASP 6.6.1, with no zero-point terms. A learned potential proposed the structures, r²SCAN+rVV10 converged them, and any other method is a single point on those. Where 17 saddles from the same search were set against experiments, mostly for small molecules on silicon and metals, r²SCAN+rVV10's energy from the gas was off by 0.38 eV on average (70% of their mean size), and too low in 16. Against seven measured activation energies of eliminations from silanes, halodisilanes and germanes in the gas, r²SCAN+rVV10 with zero-point terms was off by 0.18 eV on average (8%), and missed our mark on the changes between like reactions (0.28 eV off, or about 100% of their mean size). On those molecules ωB97M-V (7%) and CCSD(T) (5%) met our marks. The highest step of one atom's removal didn't predict the measured activation energies of eight whole etches of Si and SiO₂, and missed our mark. Three of those, all by halogens or their atoms, had a stage for which no path to a stable product was found, and the other five were off by 0.8 eV on average (about 80%). These checks, and any counts of repeated searches, are from calculations in our DFT code, another code. The quickest 26 of 28 steps that were searched afresh in both codes had the same sort of outcome, though in one a search found only a part of the path. Their r²SCAN+rVV10 barriers and other energies differed by a mean 0.018 eV (under 2%), and by at most 0.05 eV but for two reaction energies (0.13 and 0.28 eV), whose searches probably found different products. The other 2 weren't compared. RPBE has no dispersion term, so can put a state that dispersion binds, as it does a large adsorbed molecule, far too high. The methods' agreement is therefore also counted without it. A value “on a cluster” is a hybrid's on the slab, corrected to the named method on a cluster that is cut from it, and so isn't independent of that hybrid's."], "members": [{"member": "0, (*Ge)₃GeCl, bond to *Ge (a back bond)", "r²SCAN+rVV10": -0.23, "HSE06-D3(BJ)": -0.27, "rev-vdW-DF2": -0.23, "RPBE": -0.02, "ωB97M-V on a cluster": -0.22}, {"member": "1, (*Ge)₂GeCl₂, bond to *Ge (a back bond)", "r²SCAN+rVV10": -0.26, "HSE06-D3(BJ)": -0.29, "rev-vdW-DF2": -0.26, "RPBE": -0.01, "ωB97M-V on a cluster": -0.25}], "agreement": {"margin": 0.03, "all methods but RPBE and ωB97M-V on a cluster": {"on_each_member's_sign": {"agree": 2, "disagree": 0}, "on_each_pair's_order": {"agree": 0, "disagree": 0, "too_close_to_tell": 1}}, "all methods": {"on_each_member's_sign": {"agree": 0, "disagree": 0, "too_close_to_tell": 2}, "on_each_pair's_order": {"agree": 0, "disagree": 0, "too_close_to_tell": 1}}, "HSE06-D3(BJ) against r²SCAN+rVV10": {"on_each_member's_sign": {"agree": 2, "disagree": 0}, "on_each_pair's_order": {"agree": 0, "disagree": 0, "too_close_to_tell": 1}, "mean_difference": -0.035, "mean_absolute_difference_as_percent_of_the_mean_size": 14.3, "mean_absolute_difference_in_changes_between_members_as_percent_of_their_mean_size": null}, "rev-vdW-DF2 against r²SCAN+rVV10": {"on_each_member's_sign": {"agree": 2, "disagree": 0}, "on_each_pair's_order": {"agree": 0, "disagree": 0, "too_close_to_tell": 1}, "mean_difference": 0.0, "mean_absolute_difference_as_percent_of_the_mean_size": 0.0, "mean_absolute_difference_in_changes_between_members_as_percent_of_their_mean_size": null}, "RPBE against r²SCAN+rVV10": {"on_each_member's_sign": {"agree": 0, "disagree": 0, "too_close_to_tell": 2}, "on_each_pair's_order": {"agree": 0, "disagree": 0, "too_close_to_tell": 1}, "mean_difference": 0.23, "mean_absolute_difference_as_percent_of_the_mean_size": 93.9, "mean_absolute_difference_in_changes_between_members_as_percent_of_their_mean_size": null}, "ωB97M-V on a cluster against r²SCAN+rVV10": {"on_each_member's_sign": {"agree": 2, "disagree": 0}, "on_each_pair's_order": {"agree": 0, "disagree": 0, "too_close_to_tell": 1}, "mean_difference": 0.01, "mean_absolute_difference_as_percent_of_the_mean_size": 4.1, "mean_absolute_difference_in_changes_between_members_as_percent_of_their_mean_size": null}}}, {"quantity": "the reaction energy, in eV", "methods_and_checks": ["Plane-wave PAW DFT on slabs in VASP 6.6.1, with no zero-point terms. A learned potential proposed the structures, r²SCAN+rVV10 converged them, and any other method is a single point on those. Where 17 saddles from the same search were set against experiments, mostly for small molecules on silicon and metals, r²SCAN+rVV10's energy from the gas was off by 0.38 eV on average (70% of their mean size), and too low in 16. Against seven measured activation energies of eliminations from silanes, halodisilanes and germanes in the gas, r²SCAN+rVV10 with zero-point terms was off by 0.18 eV on average (8%), and missed our mark on the changes between like reactions (0.28 eV off, or about 100% of their mean size). On those molecules ωB97M-V (7%) and CCSD(T) (5%) met our marks. The highest step of one atom's removal didn't predict the measured activation energies of eight whole etches of Si and SiO₂, and missed our mark. Three of those, all by halogens or their atoms, had a stage for which no path to a stable product was found, and the other five were off by 0.8 eV on average (about 80%). These checks, and any counts of repeated searches, are from calculations in our DFT code, another code. The quickest 26 of 28 steps that were searched afresh in both codes had the same sort of outcome, though in one a search found only a part of the path. Their r²SCAN+rVV10 barriers and other energies differed by a mean 0.018 eV (under 2%), and by at most 0.05 eV but for two reaction energies (0.13 and 0.28 eV), whose searches probably found different products. The other 2 weren't compared. RPBE has no dispersion term, so can put a state that dispersion binds, as it does a large adsorbed molecule, far too high. The methods' agreement is therefore also counted without it. A value “on a cluster” is a hybrid's on the slab, corrected to the named method on a cluster that is cut from it, and so isn't independent of that hybrid's."], "members": [{"member": "0, (*Ge)₃GeCl, bond to *Ge (a back bond)", "r²SCAN+rVV10": 0.47, "HSE06-D3(BJ)": 0.52, "rev-vdW-DF2": 0.48, "RPBE": 1.07, "ωB97M-V on a cluster": 0.48}, {"member": "1, (*Ge)₂GeCl₂, bond to *Ge (a back bond)", "r²SCAN+rVV10": -0.01, "HSE06-D3(BJ)": 0.06, "rev-vdW-DF2": -0.01, "RPBE": 0.33, "ωB97M-V on a cluster": -0.01}], "agreement": {"margin": 0.03, "all methods but RPBE and ωB97M-V on a cluster": {"on_each_member's_sign": {"agree": 1, "disagree": 0, "too_close_to_tell": 1}, "on_each_pair's_order": {"agree": 1, "disagree": 0}}, "all methods": {"on_each_member's_sign": {"agree": 1, "disagree": 0, "too_close_to_tell": 1}, "on_each_pair's_order": {"agree": 1, "disagree": 0}}, "HSE06-D3(BJ) against r²SCAN+rVV10": {"on_each_member's_sign": {"agree": 1, "disagree": 0, "too_close_to_tell": 1}, "on_each_pair's_order": {"agree": 1, "disagree": 0}, "mean_difference": 0.06, "mean_absolute_difference_as_percent_of_the_mean_size": 25.0, "mean_absolute_difference_in_changes_between_members_as_percent_of_their_mean_size": 4.2}, "rev-vdW-DF2 against r²SCAN+rVV10": {"on_each_member's_sign": {"agree": 1, "disagree": 0, "too_close_to_tell": 1}, "on_each_pair's_order": {"agree": 1, "disagree": 0}, "mean_difference": 0.005, "mean_absolute_difference_as_percent_of_the_mean_size": 2.1, "mean_absolute_difference_in_changes_between_members_as_percent_of_their_mean_size": 2.1}, "RPBE against r²SCAN+rVV10": {"on_each_member's_sign": {"agree": 1, "disagree": 0, "too_close_to_tell": 1}, "on_each_pair's_order": {"agree": 1, "disagree": 0}, "mean_difference": 0.47, "mean_absolute_difference_as_percent_of_the_mean_size": 195.8, "mean_absolute_difference_in_changes_between_members_as_percent_of_their_mean_size": 54.2}, "ωB97M-V on a cluster against r²SCAN+rVV10": {"on_each_member's_sign": {"agree": 1, "disagree": 0, "too_close_to_tell": 1}, "on_each_pair's_order": {"agree": 1, "disagree": 0}, "mean_difference": 0.005, "mean_absolute_difference_as_percent_of_the_mean_size": 2.1, "mean_absolute_difference_in_changes_between_members_as_percent_of_their_mean_size": 2.1}}}]}